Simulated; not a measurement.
{"formula": "Cs2HgSiTe4", "space_group": "I-42m", "property": "effective masses", "method": {"name": "r²SCAN+rVV10 without spin–orbit coupling or phonons, as the bare bands' conductivity masses, averaged over each edge's carriers at 300 K", "program": "The DFT code and BoltzTraP2 26.3.1", "known_error": "In our tests against HSE06 with spin–orbit coupling, r²SCAN's mean masses were 8% off for the electrons of 12 semiconductors and 13% off for the holes of nine, which were mostly too light."}, "notes": ["A carrier's mass is the harmonic mean over directions.", "The distance to the next band is the least at one k-point, among the states within 0.1 eV of the edge.", "Spin–orbit coupling on its heavy atoms can change the masses markedly.", "Spin–orbit coupling splits a degenerate valence top, and can make the holes' density-of-states mass lighter.", "Coordinates of k are in the reciprocal axes of the conventional cell.", "The remaining notes are on the crystal's structure and ground state.", "Without spin–orbit coupling, a narrow gap in r²SCAN+rVV10 of a compound of Sb, Te, Hg or Tl can be too wide as well as too narrow.", "With spin–orbit coupling a gap in r²SCAN+rVV10 is usually too narrow, so it needn't be nearer the real one than the gap without."], "values": {"electron_mass_mₑ": 0.41, "electron_masses_by_direction_mₑ": {"in the ab plane": 0.39, "along c": 0.43}, "electron_density_of_states_mass_mₑ": 0.39, "effective_density_of_conduction_states_at_300_K_per_cm3": 6.2e+18, "conduction_bottom_at": "zone-boundary point k = (1, 0, 0)", "distance_to_the_next_conduction_band_eV": 1.7, "hole_mass_mₑ": 0.91, "hole_masses_by_direction_mₑ": {"in the ab plane": 0.9, "along c": 0.94}, "hole_density_of_states_mass_mₑ": 1.5, "effective_density_of_valence_states_at_300_K_per_cm3": 4.6e+19, "valence_top_at": "Γ", "distance_to_the_next_valence_band_eV": 0.0}, "structure": {"cell": {"a": 9.019, "c": 7.376}, "sites": [["Cs", "4c", 0, 0.5, 0], ["Hg", "2a", 0, 0, 0], ["Si", "2b", 0, 0, 0.5], ["Te", "8i", 0.1556, 0.1556, 0.283]], "relaxed_in": "r²SCAN+rVV10", "starting_structure": "a calculated one, made by putting other elements into a structure from the Materials Project or the Crystallography Open Database and relaxing it with the learned potential PET-OMat"}, "ground_state": {"method": "r²SCAN+rVV10", "program": "dft", "energy_above_hull_meV_per_atom": 6, "magnetic_order": "none"}, "notes_on_the_results": {"notes": ["Two bands meet at the valence top, to within 5 meV."]}, "run_times": {"this_property": ["r²SCAN+rVV10 single point with band energies (8 atoms, 3×3×3 k-mesh, bands at 27 k-points): 16 s on 4 vCPUs (Intel Xeon).", "r²SCAN+rVV10 single point with band energies, 5 runs (8 atoms, 3×3×3 k-mesh): from 7 s (bands at 67 k-points) to 24 s (bands at 320 k-points) on 16 vCPUs, summing to 86 s.", "BoltzTraP2, band interpolation and Boltzmann transport (8 atoms, 4 bands, 411 irreducible k-points): 10 s on 4 vCPUs (AMD EPYC).", "Together these used 25 vCPU-minutes."]}}